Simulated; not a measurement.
{"formula": "Mg4Mo2O9", "space_group": "C2/c", "property": "a calculation that gave no result", "of": {"calculation": "magnetocrystalline anisotropy", "settings": {"functional": "r2SCAN", "self-consistent": false}}, "method": {"name": "magnetocrystalline anisotropy, for the crystal as relaxed in r²SCAN+U (U = 2.7 eV on Mo)", "program": "dft"}, "notes": ["The remaining notes are on the crystal's structure and ground state.", "The gap in r²SCAN+U may be too narrow, but a U on Mo or W can also open a gap in a crystal that is really a metal.", "r²SCAN+U can choose the wrong magnetic order, or give one to a crystal that really has none.", "A U can give moments to a compound with one d electron that really has none, as it does the metal SrVO₃, and VO₂, whose ions really pair."], "caution": "The crystal's structure or ground state is in some doubt; see the notes after the results.", "structure": {"cell": {"a": 8.921, "b": 5.126, "c": 13.959, "beta": 90.92}, "sites": [["Mg", "8f", 0.1617, 0.0063, 0.4821], ["Mg", "8f", 0.1657, 0.0009, 0.6895], ["Mo", "8f", 0.0011, 0.4944, 0.644], ["O", "4e", 0, 0.7945, 0.25], ["O", "8f", 0.0233, 0.1686, 0.082], ["O", "8f", 0.1429, 0.3561, 0.2488], ["O", "8f", 0.1661, 0.3187, 0.5863], ["O", "8f", 0.1669, 0.3619, 0.9134]], "relaxed_in": "r²SCAN+U (U = 2.7 eV on Mo)", "starting_structure": "a calculated one from the Alexandria database"}, "ground_state": {"method": "r²SCAN+U", "program": "dft", "energy_above_hull_meV_per_atom": 41, "magnetic_order": "ferromagnetic"}, "notes_on_the_results": {"notes": ["The anisotropy is not settled, since second variation couldn't be solved, and self-consistent runs alone aren't made for an order of so low a symmetry. The finest k-mesh has 54 points, with a smearing of 0.05 eV.", "The remaining notes are on the crystal's structure and ground state.", "A U works against bonds between atoms of Mo or W, and favours moments in their place: in our tests with r²SCAN, it removed the pairs of MoO₂'s measured structure, and took the real La₂Mo₂O₇ from 9 to 67 meV per atom above the hull. Here such atoms have moments and lie near enough to bond, so those moments, the structure and any gap may be false, and the crystal may seem more stable than it is."]}, "run_times": {"this_calculation": ["r²SCAN single point with force-theorem magnetic anisotropy, stopped by an error (30 atoms, 30 k-points, spin-polarised): 34 s on 16 vCPUs (AMD EPYC).", "r²SCAN single point, 2 runs (30 atoms, spin-polarised): 20 s (30 k-points) and 25 s (54 k-points) on 16 vCPUs (AMD EPYC).", "pymatgen, Ewald sums of magnetic dipoles: 1 s on 4 vCPUs (AMD EPYC).", "Together these used 21 vCPU-minutes."]}}